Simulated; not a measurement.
{"formula": "Bi12TiO20", "space_group": "I23", "property": "piezoelectric response", "method": {"name": "r²SCAN, from the Berry phases and stresses of strained cells, the Born charges and the vibrations at Γ, at 0 K", "program": "dft", "known_error": "In our tests of r²SCAN on three crystals like wurtzite, d₃₃ was 2 to 20% from the measured one, and a soft crystal's coefficients, or those whose electrons' and atoms' parts largely cancel, can be much further off."}, "notes": ["The coefficients are the independent ones of one domain, in Voigt's notation, with x along a and y in the plane of a and b. e is for a held strain, and d for a free crystal.", "The values leave out spin–orbit coupling.", "The remaining notes are on the crystal's structure and ground state.", "With spin–orbit coupling a gap in r²SCAN is usually too narrow, so it needn't be nearer the real one than the gap without."], "caution": "The crystal's structure or ground state is in some doubt; see the notes after the results.", "values": {"largest_longitudinal_e_C_per_m2": 1.44, "largest_longitudinal_d_pC_per_N": 30.4, "largest_shear_d_pC_per_N": 52.7, "size_of_hydrostatic_d_pC_per_N": 0.0, "largest_longitudinal_g_mV_m_per_N": 70.1, "largest_thickness_coupling_k2_percent": 5.7, "largest_shear_thickness_coupling_k2_percent": 15.2, "largest_clamped_film_e31f_C_per_m2": 1.75, "largest_harvesting_figure_GPa": 7.7, "e_C_per_m2": {"e14": 1.25}, "d_pC_per_N": {"d14": 52.7}, "elastic_constants_GPa": {"C11": 128, "C12": 28.9, "C44": 23.7}}, "measured": ["Measured: C11 125 GPa (295 K).", "Measured: C11 112 GPa (295 K, piezoelectric resonance).", "Measured: C12 28 GPa (295 K).", "Measured: C12 26 GPa (295 K, piezoelectric resonance).", "Measured: C44 24 GPa (295 K).", "Measured: piezoelectric coefficient d14 48 pC/N (sillenite, single crystal)."], "structure": {"cell": {"a": 10.217}, "sites": [["Bi", "24f", 0.0159, 0.1769, 0.3189], ["Ti", "2a", 0, 0, 0], ["O", "8c", 0.1932, 0.1932, 0.1932], ["O", "8c", 0.3967, 0.3967, 0.3967], ["O", "24f", 0.0125, 0.3667, 0.7478]], "relaxed_in": "r²SCAN", "starting_structure": "a calculated one from the Materials Project"}, "ground_state": {"method": "r²SCAN", "program": "dft", "energy_above_hull_meV_per_atom": 0, "magnetic_order": "none"}, "notes_on_the_results": {"notes": ["The longitudinal e is largest in size along [111], at +1.44 C/m². Of that, +0.14 comes from the electrons with the atoms held, and +1.30 from the atoms' shifts.", "A plate's most nearly longitudinal thickness vibration has a coupling k² of up to 5.7%, with the plate's normal along [111]. Along it, the static permittivity with the cell held is 41.6, and the stiffness against stretching is 94 GPa. A shear thickness vibration's k² is up to 15.2%, with the normal along (x, y, z) = (0.71, 0.00, 0.71).", "In a film that its substrate holds in the plane, the transverse coefficient e₃₁,f, which is the charge on its faces for a stretch in the plane, is up to 1.75 C/m² in size, with the film's normal along (x, y, z) = (0.40, 0.40, 0.83). The harvesting figure e₃₁,f²/ε is up to 7.7 GPa, with the normal along (x, y, z) = (0.40, 0.40, 0.82), where the film's relative permittivity is 44.8.", "In size, the largest longitudinal d is 30.4 pC/N, along [111]. The largest voltage coefficient g of a plate with electrodes on its faces, which is d over the free crystal's permittivity, both along its normal, is 70.1 mV m/N, along [111]. The largest shear coefficient of any cut is 52.7 pC/N in size, with the field along [001], and the shear in the plane normal to the field. The crystal isn't polar, so an equal pressure on all sides gives no polarisation.", "The remaining notes are on the crystal's structure and ground state.", "The ground state's band edges weren't searched for again with spin–orbit coupling, so its gap with that may be too wide.", "Without spin–orbit coupling, a wide gap in r²SCAN of an oxide of Bi is typically within about 10% of the measured edge of absorption."]}, "run_times": {"this_property": ["r²SCAN DFPT Γ-point phonons, permittivity and Born charges with their ground state (33 atoms, 3×3×3 k-mesh, 4×4×4 k-mesh for the field's response in a reduced basis): 10 min on 16 vCPUs (AMD EPYC).", "r²SCAN single point with Berry-phase polarisation, 3 runs (33 atoms, 3×3×3 k-mesh): 2.7 to 5.2 min each on 4 vCPUs (Intel Xeon), summing to 13 min.", "Together these used 3.6 vCPU-hours."]}}